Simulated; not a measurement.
{"title": "HBr splitting its H–Br bond, from starts over Hf and O, on aminated monoclinic HfO₂(001), with 3.8 bridging NH₂ and 3.8 bridging OH per nm²", "sort": "an etchant's dissociation", "process": "chemical etching, by neutral molecules or atoms in a vacuum, with no ions, light or solvent", "equation": "the surface + HBr(g) → Br (on 1 Hf) + H (on 1 O)", "notation": "A star marks an atom that is bound to the rest of the solid, a dot a dangling bond, and (g) one molecule or atom in the gas.", "surface": "aminated monoclinic HfO₂(001), with 3.8 bridging NH₂ and 3.8 bridging OH per nm².", "molecules": ["HBr, hydrogen bromide"], "series": [{"series": "A molecule parts over two of the surface's atoms (the proton's relay: none; the surface: aminated monoclinic HfO₂(001), with 3.8 bridging NH₂ and 3.8 bridging OH per nm²; the atoms to which its halves are drawn: Hf and O)", "what_changes": "the etchant", "here": "HBr"}, {"series": "A molecule parts over two of the surface's atoms (the etchant: HBr; the proton's relay: none; the atoms to which its halves are drawn: a cation and O)", "what_changes": "the surface and its site", "here": "aminated monoclinic HfO₂(001), with 3.8 bridging NH₂ and 3.8 bridging OH per nm²; Hf and O"}], "method": {"slab": "The slab was cut from the bulk crystal, with 4 trilayers, of which the lowest is held. NH₃ was split on it, at places that were sought with the learned potential PET-MAD and ranked in r²SCAN+rVV10. Its back has the same ending, which is held too. For this record DFT relaxed all but the 40 held atoms of the slab's 128 (Hf₃₂N₈H₂₄O₆₄), in a periodic cell of 10.18 by 10.37 Å at 90° (1.06 nm²) that is 27.5 Å high.", "dft": "Plane-wave PAW DFT, with a cutoff of 540 eV (around which the plane waves fade out), the Γ point alone, Gaussian smearing of 0.01 eV and a dipole correction. Each gas is one molecule in a box, at the same cutoff. Structures were converged on r²SCAN+rVV10's own forces, to 0.03 eV/Å unless a doubt says otherwise, by our optimiser, in which a learned potential only chooses the next point. Each energy is then a single point with a search for lower electronic states, magnetic ones included. The values in HSE06-D3(BJ), rev-vdW-DF2, RPBE and ωB97M-V are such single points on r²SCAN+rVV10's structures, and not those methods' own minima or saddles. RPBE has no dispersion term, so can put a state that dispersion binds, as it does a large adsorbed molecule, far too high.", "search": "Paths were searched with the potential PET-MAD (PET-MAD-S 1.6, learned from r²SCAN without spin), with D3(BJ) added. From 4 choices of reacting atoms it relaxed 128 poses with the bonds half made, tried to climb from 7 of them to saddles, and drove the bonds from 16 other starts, and found 16 paths, repeats included. The choices were of these sorts: over two bonded atoms; over two atoms that aren't bonded. One of the lowest paths was then tried in DFT. A lower path, or another reaction altogether, may exist. Any barrier between the gas and the path's start wasn't searched for in DFT. Beside those counts, a second search from 26 new starts, with another learned potential, offered DFT no further path.", "zero_point_terms": "They are harmonic, from the vibrations of 13 atoms at and around the reacting bonds, with all the others held."}, "known_errors": ["This sort of step hasn't been checked against measurements. Where 17 saddles from the same search were set against experiments, mostly for small molecules on silicon and metals, r²SCAN+rVV10's energy from the gas was off by 0.38 eV on average (70% of their mean size), and too low in 16.", "In a random 44 steps with a whole barrier, a harder search from another seed moved that by a mean 0.04 eV (3%), and lowered no highest saddle by over 0.05 eV, but in two it found only a barrier 0.3 or 0.5 eV (5 or 48%) higher. Of eight with a partial or stray path, it lowered one by 1.05 eV (75% of those barriers' mean). Of 11 with no barrier, it gave a saddle in one. ", "Energies are electronic ones, extrapolated to no smearing, with no zero-point, thermal or entropy terms and no spin–orbit coupling. They hold for this slab and coverage, and the slab's size wasn't varied for this case."], "reacting_bonds": {"mechanism_searched": "The molecule's Br is drawn towards Hf, but may end elsewhere. Its H is drawn towards O, but may end elsewhere.", "site_and_mechanism": "over two bonded atoms", "bonds_to_break": ["Br129–H130"], "pairs_that_the_search_drew_together": ["Hf101–Br129", "O114–H130"]}, "outcome": "No barrier was found along this path. DFT followed it downhill to the reacted state. It starts 0.31 eV below the reactants apart, with the gas's nearest atom 2.3 Å from one of the surface's.", "values": [{"quantity": "barrier from the path's start to its end", "definition": "No saddle was found, in r²SCAN+rVV10. The other methods didn't test that.", "eV": {"r²SCAN+rVV10": 0.0}}, {"quantity": "reaction energy", "definition": "The energy of the path's end less that of the reactants apart. It's negative where the step releases energy. The product is the minimum in which this path ends, and may not be the lowest.", "eV": {"r²SCAN+rVV10": -1.53, "HSE06-D3(BJ)": -1.64, "rev-vdW-DF2": -1.25, "RPBE": -0.57, "ωB97M-V": -1.58}, "agreement": "The slab's 4 methods with dispersion agree on the sign, and span 0.39 eV, or 25% of r²SCAN+rVV10's value. RPBE, without dispersion, has the same sign as r²SCAN+rVV10.", "zero_point_term_to_add_eV": {"r²SCAN+rVV10": 0.16}}], "notes": ["A separate search over sites and conformers found no product of this equation alone that lies more than 0.05 eV below this path's."], "states": {"about": "All of these are r²SCAN+rVV10's, unless a key names another method. An atom's number is its place in the cell, and a bonded neighbour is any atom within about 1.3 times the sum of the covalent radii, which at a saddle can be a mere contact. Energies count from the surface before the step, with any arriving gas far away. Stiff vibrations are the harmonic ones above 1300 cm⁻¹, of the atoms around the reacting bonds alone. A slab's gap and edges are those of the whole thin slab at its k-points, surface states and underside included, so they aren't the material's own. Where a molecule has no bound empty level, its LUMO is a state of its box. The dipole is the whole cell's, and is positive where its positive end is on top.", "in_order": [{"state": "the surface before the step", "is": "a minimum", "stiff_vibrations_per_cm": [1563, 3122, 3499, 3581], "bonded_neighbours_Å": {"Hf101": "O114 1.98, O89 2.05, O95 2.06, O107 2.14, O88 2.20, N117 2.20", "O114": "Hf101 1.98, Hf97 2.02"}, "bader_charges_e": {"Hf101": 2.66, "O114": -1.29}, "gap_eV": {"r²SCAN+rVV10": 4.27, "HSE06-D3(BJ)": 5.37}, "band_edges_from_the_vacuum_eV": {"r²SCAN+rVV10": {"highest_filled": -6.02, "lowest_empty": -1.75}, "HSE06-D3(BJ)": {"highest_filled": -6.7, "lowest_empty": -1.33}}, "dipole_e_Å": -0.01}, {"state": "the arriving gas", "is": "a molecule of HBr", "lengths_Å": {"Br129–H130": 1.42}, "stiff_vibrations_per_cm": [2637], "bonded_neighbours_Å": {"Br129": "H130 1.42", "H130": "Br129 1.42"}, "bader_charges_e": {"Br129": -0.13, "H130": 0.13}, "homo_lumo_gap_eV": {"r²SCAN+rVV10": 6.8, "HSE06-D3(BJ)": 7.31}}, {"state": "the path's start", "is": "no minimum, but the point from which DFT's free relaxation began, as the potential's search placed it", "energy_eV": -0.31, "lengths_Å": {"Br129–H130": 1.43, "Hf101–Br129": 4.63, "O114–H130": 2.32}}, {"state": "the path's end", "is": "a minimum", "energy_eV": -1.53, "lengths_Å": {"Br129–H130": 2.35, "Hf101–Br129": 2.83, "O114–H130": 0.97}, "stiff_vibrations_per_cm": [1573, 3263, 3491, 3550, 3559], "bonded_neighbours_Å": {"Hf101": "O95 2.06, O107 2.08, O89 2.09, O114 2.17, O88 2.23, N117 2.21, Br129 2.83", "O114": "H130 0.97, Hf97 2.14, Hf101 2.17", "Br129": "Hf101 2.83", "H130": "O114 0.97"}, "bader_charges_e": {"Hf101": 2.67, "O114": -1.31, "Br129": -0.72, "H130": 0.61, "sum over the atoms from the gas": -0.11}, "gap_eV": {"r²SCAN+rVV10": 3.82, "HSE06-D3(BJ)": 4.76}, "dipole_e_Å": -0.39}]}, "structures": {"about": "Positions in Å of the reacting groups and the atoms that hold them, with the vacuum along +z. The minima and saddles are r²SCAN+rVV10's. The slab is periodic in its plane, so two bonded atoms may be printed a cell apart.", "the path's start": "O88 7.80 1.27 14.64; O89 8.28 -1.25 14.91; O95 10.06 1.81 15.76; Hf97 6.78 2.76 16.01; Hf101 8.85 0.20 16.24; O107 10.71 -0.74 16.70; O114 7.43 1.23 17.19; N117 8.08 -1.38 17.57; Br129 8.40 0.95 20.79; H130 7.91 1.14 19.46", "the path's end": "O88 7.77 1.28 14.73; O89 8.32 -1.22 14.94; O95 10.04 1.83 15.72; Hf97 6.71 2.83 15.91; Hf101 8.91 0.22 16.34; O107 10.75 -0.74 16.51; O114 7.19 1.21 17.23; N117 8.03 -1.41 17.55; Br129 9.71 1.09 18.91; H130 7.51 1.41 18.13"}, "run_times": ["search for the step's paths with the learned potential PET-MAD and D3(BJ) (130 atoms): 1,000 s on 16 vCPUs (AMD EPYC).", "starts for a second search with the learned potential PET-MAD and D3(BJ) (130 atoms): 272 s on 8 vCPUs (AMD EPYC).", "searches for saddles and their ends with a learned potential, and not DFT (130 atoms): 11 s on one shared H100.", "r²SCAN+rVV10 relaxation, with the learned potential PET-MAD choosing the steps, 3 runs (128 to 130 atoms): 47 to 70 s each on 16 vCPUs (AMD EPYC, Intel Xeon).", "r²SCAN+rVV10 single point, with a search for lower electronic states, 5 runs (128 to 130 atoms): 95 to 222 s each on 16 vCPUs (AMD EPYC, Intel Xeon).", "r²SCAN+rVV10 relaxation of a molecule in the DFT code, with the learned potential PET-MAD choosing the steps (2 atoms): 13 s on 8 vCPUs (AMD EPYC).", "r²SCAN+rVV10 single point of a molecule in the DFT code, with a search for lower electronic states (2 atoms): 16 s on 8 vCPUs (AMD EPYC).", "r²SCAN+rVV10 search for saddles and their ends in the DFT code, with the learned potential PET-MAD choosing the steps (130 atoms): 244 s on 16 vCPUs (AMD EPYC).", "search for the lowest product with the learned potential PET-MAD and D3(BJ) (130 atoms): 537 s on 16 vCPUs (AMD EPYC).", "rev-vdW-DF2 single point of a molecule in the DFT code, with a search for lower electronic states (2 atoms): 11 s on 8 vCPUs (AMD EPYC).", "RPBE single point of a molecule in the DFT code, with a search for lower electronic states (2 atoms): 6 s on 8 vCPUs (AMD EPYC).", "HSE06-D3(BJ) single point of a molecule in the DFT code, with a search for lower electronic states (2 atoms): 13 s on 8 vCPUs (AMD EPYC).", "ωB97M-V single point of a molecule in the DFT code, with a search for lower electronic states (2 atoms): 33 s on 8 vCPUs (AMD EPYC).", "rev-vdW-DF2 single point, with a search for lower electronic states, 2 runs (128 to 130 atoms): 61 to 64 s each on 16 vCPUs (AMD EPYC).", "RPBE single point, with a search for lower electronic states, 2 runs (128 to 130 atoms): 48 to 72 s each on 16 vCPUs (AMD EPYC).", "HSE06-D3(BJ) single point, with a search for lower electronic states (128 atoms): 27 s on one H100.", "ωB97M-V single point, with a search for lower electronic states (128 atoms): 44 s on one H100.", "HSE06-D3(BJ) single point, with a search for lower electronic states (130 atoms): 18 s on one H200.", "ωB97M-V single point, with a search for lower electronic states (130 atoms): 47 s on one H200.", "r²SCAN+rVV10 force constants by finite differences in the DFT code, 2 runs (128 to 130 atoms): 688 to 791 s each on 16 vCPUs (AMD EPYC).", "r²SCAN+rVV10 force constants by finite differences in the DFT code (2 atoms): 20 s on 8 vCPUs (AMD EPYC)."]}